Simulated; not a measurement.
{"formula": "Sr2MnRh4Sb3", "space_group": "P-4m2", "property": "orbital make-up of the electronic states", "method": {"name": "r²SCAN, with Löwdin's projections of the states", "program": "our DFT code", "known_error": "In our tests on 61 crystals, our DFT code and VASP agreed within 0.05 eV on a centre and 1 point on a share nine times in ten, but another choice of orbitals often changes a share by 10 to 60% of itself, and typically moves a centre by 0.1 eV, or by 0.3 for an early metal's d and 0.7 for a metal's p."}, "notes": ["Our DFT code projects the states on free atoms' orbitals, made orthogonal by Löwdin's method, and our own script averages over energy, so counts and shares are approximate.", "A shell's centre is the mean energy of the middle 80% of its filled states, over all its element's atoms, and its marks are the means around their 10% and 90% points. Its count includes its share of the bonds, so a formally empty shell has one too.", "Energies are from the Fermi level, and states are counted down to −12 eV, or −17 for Sb 5s and Sb 5p. A shell may have gaps between its marks, so its centre is a mean and needn't be a level. Weight in a distant band can pull a mark far out, and the centre too.", "Densities of states are of both spins, and are converged to about 5%, except beside narrow peaks and in dips. Those at the Fermi level are averaged over about 0.1 eV, so beside a steep edge they take in its tail.", "The rest of the states lies in shells that aren't named, such as most elements' outer s, or in no orbital, as between the atoms. Most metals' empty p shells aren't projected on, so their neighbours' counts and shares take in part of that weight.", "The empty d shell of Sr is projected on for the shares, and not for the counts.", "The d shell of Sr is wide enough to take in part of the neighbours' states, so its weight at the Fermi level can be too high.", "These states are calculated without spin–orbit coupling, which would split Sb 5p.", "The remaining notes are on the crystal's structure and ground state.", "r²SCAN can give a metal moments that are too large, or that the real one lacks, and can choose the wrong order."], "structure": {"cell": {"a": 4.421, "c": 10.858}, "sites": [["Sr", "2g", 0, 0.5, 0.2471], ["Mn", "1a", 0, 0, 0], ["Rh", "1c", 0.5, 0.5, 0.5], ["Rh", "1d", 0, 0, 0.5], ["Rh", "2g", 0, 0.5, 0.8738], ["Sb", "1b", 0.5, 0.5, 0], ["Sb", "2g", 0, 0.5, 0.6334]], "relaxed_in": "r²SCAN", "starting_structure": "a calculated one from the Alexandria database"}, "values": {"filled_shells": {"Mn 3d": {"electrons_per_atom": 5.5, "centre_eV": -3.1, "lower_mark_eV": -4.3, "upper_mark_eV": -1.4}, "Rh 4d": {"electrons_per_atom": 8.6, "centre_eV": -2.54, "lower_mark_eV": -4.4, "upper_mark_eV": -1.2}, "Sb 5s": {"electrons_per_atom": 1.6, "centre_eV": -10.21, "lower_mark_eV": -10.7, "upper_mark_eV": -6.1}, "Sb 5p": {"electrons_per_atom": 3.6, "centre_eV": -3.74, "lower_mark_eV": -5.2, "upper_mark_eV": -0.8}}, "states_at_the_fermi_level_per_eV_per_atom": 0.53, "mean_states_per_eV_per_atom_in_ranges_from_the_fermi_level": {"−1.5 to 0 eV": 0.61, "−0.3 to 0 eV": 0.56, "0 to 0.3 eV": 0.57, "0 to 1.5 eV": 0.5}, "shares_at_the_fermi_level_percent": {"Rh 4d": 44, "Sb 5p": 29, "Sr 4d": 15, "Mn 3d": 3, "Sb 5s": 1, "the rest": 8}, "states_at_the_fermi_level_per_eV_per_atom_of_its_element": {"Sr 4d": 0.4, "Mn 3d": 0.18, "Rh 4d": 0.59, "Sb 5s": 0.025, "Sb 5p": 0.51}}, "ground_state": {"method": "r²SCAN", "program": "our DFT code", "energy_above_hull_meV_per_atom": 3, "magnetic_order": "antiferromagnetic"}, "notes_on_the_results": {"notes": ["Within 1.5 eV of the Fermi level the density of states, per eV and atom and averaged over about 0.1 eV, is highest (1.00) at −1.45 eV. Within 1.5 eV of the Fermi level it is lowest (0.34) at +1.30 eV."]}, "run_times": {"this_property": ["Our DFT code, r²SCAN single point with density of states, 2 runs (20 atoms, 6×6×6 k-mesh, 11×11×11 k-mesh for the density of states, spin-polarised): 3.0 to 3.1 min each on 16 vCPUs (AMD EPYC).", "Of these, the runs added for the analysis of the shells (methods run: r²SCAN) used 47 vCPU-minutes.", "Of these, the runs added for the analysis of the Fermi level (methods run: r²SCAN) used 49 vCPU-minutes.", "A calculation may also rest on runs that weren't added for it."]}}